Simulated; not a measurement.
{"formula": "K2SrF4", "space_group": "Pbam", "property": "effective masses", "method": {"name": "r²SCAN without spin–orbit coupling or phonons, as the bare bands' conductivity masses, averaged over each edge's carriers at 300 K", "program": "The DFT code and BoltzTraP2 26.3.1", "known_error": "We have no test on bands as narrow as its holes', whose masses depend strongly on the functional, and whose real carriers often hop as small polarons, while in our tests the electrons' masses of 12 semiconductors were 8% off HSE06's."}, "notes": ["A carrier's mass is the harmonic mean over directions.", "The distance to the next band is the least at one k-point, among the states within 0.1 eV of the edge.", "A density-of-states mass gives the effective density of states at 300 K, and can lie under the conductivity mass where a band isn't parabolic.", "Values are capped at 50 mₑ. A heavier mass is only rough, and the interpolation's noise can make it far too light.", "Coordinates of k are in the reciprocal axes of the conventional cell.", "The remaining notes are on the crystal's structure and ground state.", "The gap of a halide in r²SCAN is typically 25 to 35% too narrow, by our tests."], "structure": {"cell": {"a": 6.427, "b": 10.79, "c": 3.814}, "sites": [["K", "4g", 0.0594, 0.3183, 0], ["Sr", "2b", 0, 0, 0.5], ["F", "4g", 0.2246, 0.0421, 0], ["F", "4h", 0.1541, 0.7988, 0.5]], "relaxed_in": "r²SCAN", "starting_structure": "a calculated one from the Alexandria database"}, "values": {"electron_mass_mₑ": 0.6, "electron_density_of_states_mass_mₑ": 0.59, "effective_density_of_conduction_states_at_300_K_per_cm3": 1.1e+19, "conduction_bottom_at": "Γ", "distance_to_the_next_conduction_band_eV": 0.91, "hole_mass_mₑ": 21, "hole_masses_by_direction_mₑ": {"along b": 14, "along a": 19, "along c": "over 50"}, "hole_density_of_states_mass_mₑ": 16, "effective_density_of_valence_states_at_300_K_per_cm3": 1.6e+21, "valence_top_at": "zone-boundary point k = (0, 0, 0.5)", "distance_to_the_next_valence_band_eV": 0.0}, "ground_state": {"method": "r²SCAN", "program": "dft", "energy_above_hull_meV_per_atom": 42, "magnetic_order": "none"}, "notes_on_the_results": {"notes": ["Holes, whose edge lies at the zone-boundary point k = (0, 0, 0.5): 13.6 mₑ along b, 18.6 along a and 79 along c, with a harmonic mean of 21.5. Their density-of-states mass, with all bands and valleys, is 15.8 mₑ. At the edge's own wavevector, the next band lies 0.13 eV lower. Among the states within 0.1 eV of the edge, that vertical distance falls to zero."]}, "run_times": {"this_property": ["r²SCAN single point with band energies (14 atoms, 36 k-points, bands at 48 k-points): 27 s on 4 vCPUs (Intel Xeon).", "r²SCAN single point with band energies, 4 runs (14 atoms, 36 k-points): from 6 s (bands at 131 k-points) to 19 s (bands at 320 k-points) on 16 vCPUs, summing to 43 s.", "BoltzTraP2, band interpolation and Boltzmann transport (14 atoms, 14 bands, 321 irreducible k-points): 8 s on 4 vCPUs (AMD EPYC).", "Together these used 14 vCPU-minutes."]}}